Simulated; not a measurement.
{"formula": "Li2PbCdBr6", "space_group": "R3", "property": "band gap", "method": {"name": "HSE06, without phonons or spin–orbit coupling, but for the values that name the coupling", "program": "dft", "known_error": "In our tests on ten halides of Tl or Pb, HSE06 without spin–orbit coupling missed the measured gap by 0.3 eV on average, either way."}, "notes": ["HSE06's band edges were sought on its k-mesh, at points where the ground state's bands lie at or near their edges, and where its own levels pointed to a narrower gap. So a place that symmetry doesn't fix is usually taken from those bands, and is only rough.", "The change that spin–orbit coupling makes to the gap is from HSE06 made self-consistent with it.", "In our tests on five halides of Tl or Pb, HSE06's gap with the coupling was 0.4 to 1.0 eV narrower than the measured one.", "Coordinates of k are in the reciprocal axes of the conventional cell."], "values": {"band_gap_eV": 3.95, "gap_type": "indirect", "valence_top_at": "near k = (0.28, −0.17, 0.53)", "conduction_bottom_at": "zone-boundary point k = (0, 0, 1.5)", "least_direct_gap_eV": 4.12, "least_direct_gap_at": "zone-boundary point k = (0, 0, 1.5)", "band_gap_with_spin_orbit_eV": 3.58, "least_direct_gap_with_spin_orbit_eV": 3.67}, "structure": {"cell": {"a": 7.019, "c": 19.165}, "sites": [["Li", "3a", 0, 0, 0], ["Li", "3a", 0, 0, 0.4967], ["Pb", "3a", 0, 0, 0.1957], ["Cd", "3a", 0, 0, 0.6908], ["Br", "9b", 0.0011, 0.3492, 0.7555], ["Br", "9b", 0.0097, 0.6204, 0.2602]], "relaxed_in": "r²SCAN+rVV10", "starting_structure": "a calculated one from the Alexandria database"}, "ground_state": {"method": "r²SCAN+rVV10", "program": "dft", "energy_above_hull_meV_per_atom": 37, "band_gap_eV": 3.41, "band_gap_with_spin_orbit_eV": 3.07, "magnetic_order": "none"}, "run_times": {"this_property": ["HSE06 single point with band energies, 2 runs (10 atoms): 17 s (16 k-points, bands at 4 k-points) and 27 s (25 k-points, bands at 5 k-points) on 16 vCPUs (Intel Xeon).", "HSE06+SOC single point with band energies (10 atoms, 16 k-points, bands at 4 k-points): 3.4 min on 16 vCPUs (Intel Xeon).", "Together these used 66 vCPU-minutes."]}}